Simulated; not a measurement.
{"formula": "Tl3Pb2NpS6", "space_group": "C2/m", "property": "band gap", "method": {"name": "HSE06, without phonons or spin–orbit coupling", "program": "dft", "known_error": "We have no test on such magnets, and in our tests on four magnetic dioxides of actinides HSE06 missed the measured gap by 0.3 eV on average."}, "notes": ["Whether the gap is direct is judged in the zone of the magnetic cell, which is twice as large as the crystal's primitive cell and folds its bands.", "Spin–orbit coupling, which is left out, splits a partly filled f shell, and may change this gap markedly.", "The remaining notes are on the crystal's structure and ground state.", "A partly filled 5f shell has several states in r²SCAN, and a calculation can end in one that is up to 0.1 eV per atom above the lowest, with another gap and another ranking of the magnetic orders.", "The ground state's moments on neptunium are the spins alone, without the orbital moments that spin–orbit coupling brings. The real moments on neptunium, and their order, may be quite different, or they may vanish.", "r²SCAN puts the filled 5f levels of neptunium too high and the empty ones too low, so the real gap may be much wider than r²SCAN's.", "r²SCAN+rVV10 can choose the wrong magnetic order, or give one to a crystal that really has none."], "caution": "The crystal's structure or ground state is in some doubt; see the notes after the results.", "structure": {"cell": {"a": 7.261, "b": 12.418, "c": 7.58, "beta": 108.16}, "sites": [["Tl", "2a", 0, 0, 0], ["Tl", "4g", 0, 0.3285, 0], ["Pb", "4h", 0, 0.1643, 0.5], ["Np", "2d", 0, 0.5, 0.5], ["S", "4i", 0.2735, 0, 0.7205], ["S", "8j", 0.2166, 0.35, 0.7043]], "relaxed_in": "r²SCAN+rVV10", "starting_structure": "a calculated one from the Alexandria database"}, "values": {"band_gap_eV": 1.26, "gap_type": "indirect", "least_direct_gap_eV": 1.39, "band_gap_with_spin_orbit_eV": null}, "ground_state": {"method": "r²SCAN+rVV10", "program": "dft", "energy_above_hull_meV_per_atom": 22, "band_gap_eV": 0.81, "band_gap_with_spin_orbit_eV": 0.7, "magnetic_order": "antiferromagnetic"}, "notes_on_the_results": {"notes": ["HSE06 with spin–orbit coupling isn't set up here for magnets. The change that the coupling makes in r²SCAN+rVV10 would leave a gap of 1.15 eV, but what it does to this partly filled shell there needn't hold in HSE06.", "The remaining notes are on the crystal's structure and ground state.", "In its magnetic order, a distortion shifts atoms by up to 0.02 Å, which is averaged out in the structure that is given."]}, "run_times": {"this_property": ["HSE06 single point with band energies, 2 runs (24 atoms, 18 k-points, bands at 9 k-points, spin-polarised): 22 to 56 min each on 32 vCPUs (Intel Xeon).", "PBEsol+U single point, 2 runs (24 atoms, 4 k-points, spin-polarised): 24 s to 5.0 min each on 4 vCPUs (Intel Xeon).", "PBEsol+U search for the lowest filling of the orbitals (24 atoms, 4 k-points, spin-polarised, light settings): 6.4 min on 4 vCPUs (Intel Xeon).", "Together these used 42 vCPU-hours."]}}